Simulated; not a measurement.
{"formula": "KCu2NbSe4", "space_group": "Ama2", "property": "point defect", "of": {"defect": "Cu vacancy", "site": ["Cu", "4b", 0.25, 0.3929, 0.2453]}, "method": {"name": "HSE06 supercell at one k-point, with the atoms held where r²SCAN+rVV10 left them after a search in PBEsol, and corrected for its size", "program": "VASP 6.6.1, with our DFT code for the band gap and the permittivities, and pydefect 0.10.1 for the correction"}, "notes": ["The remaining notes are on the crystal's structure and ground state.", "r²SCAN+rVV10 puts Cu's and Ag's filled d levels too high, so such a compound's gap is typically 0.6 to 1.1 eV too narrow, and can close."], "caution": "Some of these results are doubtful; see the notes after them.", "values": {"host_band_gap_eV": 2.21, "stable_charges": [0, -1], "transition_levels": [{"charges": "0/-1", "above_valence_band_eV": null, "below_conduction_band_eV": null}]}, "structure": {"cell": {"a": 7.62, "b": 18.814, "c": 5.639}, "sites": [["K", "4b", 0.25, 0.1822, 0], ["Cu", "4a", 0, 0, 0.2634], ["Cu", "4b", 0.25, 0.3929, 0.2453], ["Nb", "4b", 0.25, 0.3895, 0.7454], ["Se", "4b", 0.25, 0.2868, 0.4904], ["Se", "4b", 0.25, 0.4972, 0.4972], ["Se", "8c", 0.0089, 0.1076, 0.4964]], "relaxed_in": "r²SCAN+rVV10", "starting_structure": "a measured one from the Crystallography Open Database"}, "ground_state": {"method": "r²SCAN+rVV10", "program": "our DFT code", "energy_above_hull_meV_per_atom": 0, "magnetic_order": "none"}, "notes_on_the_results": {"notes": ["Charges from +1 to −1 were calculated, in a supercell of 48 atoms whose images lie 9.5 Å apart. There, at one mean-value k-point, away from Γ, VASP relaxed six defect structures with PBEsol, and then, with r²SCAN+rVV10, the best at each charge that the defect held. A relaxation stops, often at its first step in the second functional, once it is predicted to gain under 4 meV more in the first or 8 meV in the second, and that gain is counted. One that runs out of steps may have up to 50 meV left. The size correction (after Kumagai and Oba) uses a static permittivity of 8.4 to 14.1 by axis. Of two sites it is on the one that is lowest at a charge of −1, by 0.01 eV in PBEsol. Its other charges were started only there, and on another site its levels may differ.", "VASP then ran HSE06 on two of the defect's structures and on the perfect cell, with the atoms held. Those are the states that were stable in r²SCAN or might become so, and the hybrid hasn't tested any other charge. The valence-band top is the perfect cell's highest level, moved by r²SCAN's step from its k-point to the true top, and the gap of 2.2 eV is HSE06's by our DFT code.", "A carrier is widely spread in the hybrid. In so small a cell its exchange with itself and the size correction then make its level too deep, so that isn't settled. In our tests such acceptors came out 0.15 to 0.35 eV deeper than measured.", "As the Fermi level rises through the gap, the defect's charge goes from 0 to −1. (0/−1) isn't settled, and came out 0.23 eV above the valence-band top and 1.98 eV below the conduction-band bottom. No positive state was found to be stable in the gap.", "Counting from the valence-band top, the study from r²SCAN+rVV10's energies, in the same gap, has (0/−1) shallow, about 0.13 eV from the valence-band top by a hydrogen-like model.", "At a charge of −1, its 4 nearest Se (at first 2.42 Å away) move by up to 0.1 Å outwards and 0.1 Å inwards, and its 2 nearest Nb (at first 2.82 Å away) move about 0.05 Å inwards. At a charge of 0, with one unpaired electron and 51% of the atoms' spin on five Se and three Cu, its 4 nearest Se (at first 2.42 Å away) move by up to 0.2 Å outwards and 0.1 Å inwards, and its 2 nearest Nb (at first 2.82 Å away) move about 0.05 Å inwards.", "At a charge of 0 a carrier has a wide orbital, which in so small a cell gains up to 0.11 eV too much by exchange with itself, so it may be bound that much less."], "on_the_method": {"known_error": "This sort of defect wasn't checked systematically, but donors' levels deeper than 0.1 eV were 0.3 eV from measured ones on average, and anion vacancies' 0.5 eV."}}, "run_times": {"this_property": ["Our DFT code, r²SCAN single point, 2 runs (16 atoms): 21 s (24 k-points) and 43 s (120 k-points) on 4 vCPUs (AMD EPYC).", "Our DFT code, r²SCAN single point with band energies (16 atoms, 24 k-points, bands at 50 k-points): 20 s on 16 vCPUs (AMD EPYC).", "Our DFT code, r²SCAN single point with band energies (16 atoms, 24 k-points, bands at 18 k-points): 38 s on 4 vCPUs (AMD EPYC).", "Our DFT code, HSE06 single point with band energies (16 atoms, 36 k-points, bands at 3 k-points): 4.2 min on 16 vCPUs (AMD EPYC).", "Our DFT code, r²SCAN single point with band energies (16 atoms, 48 k-points, bands at 4 k-points): 33 s on 4 vCPUs (Intel Xeon).", "Our DFT code, r²SCAN DFPT Γ-point phonons, permittivity and Born charges with their ground state (16 atoms, 48 k-points, further k-points of its own for the field's response): 1.9 min on 16 vCPUs (AMD EPYC).", "Our DFT code, r²SCAN DFPT Γ-point phonons with their ground state (16 atoms, 162 k-points): 2.4 min on 16 vCPUs (AMD EPYC).", "pydefect, finite-size charge corrections, 6 runs: 2 to 4 s each on 4 vCPUs (AMD EPYC), summing to 16 s.", "Its runs, timed or not, include those on the perfect crystal, and the semilocal search for the defect's structures."]}}